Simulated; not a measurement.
{"formula": "Tl2SnCl6", "space_group": "Fm-3m", "property": "phonon spectrum", "method": {"name": "harmonic phonons by finite displacements in r²SCAN+rVV10", "program": "The DFT code for the forces and phonopy 4.13 for the interpolation, with our own scripts for the force constants and sums", "known_error": "In our tests of r²SCAN on insulators without moments, the highest optical frequency at Γ, without any longitudinal shift, was typically 1.3% from the measured one (91 crystals) and the entropy at 298 K 1.2% (62), with nine in ten within about 6 and 4%, but one soft polar mode was 30% too low."}, "notes": ["The force constants are from frozen waves at 8 distinct wavevectors, on a superlattice that is at least 27 Å across.", "The LO–TO splitting is from Born charges and ε∞ found by perturbation theory with r²SCAN.", "The optical frequencies at Γ are without the shift of the longitudinal modes.", "The sums over the modes are given whether or not the crystal survives to each temperature, and leave out anharmonicity and thermal expansion.", "An instability between the calculated wavevectors could be missed, as could a weak one to a uniform strain.", "The Debye temperature is that of a Debye spectrum with the same mean frequency, and can lie far from the usual one, which rests on the sound waves.", "The dispersion's lines are in the reciprocal axes of the conventional cell, and run from Γ up to the wave that doubles the primitive cell. At ζ = 0 the longitudinal modes have their shift for that direction.", "The vibrations are calculated without spin–orbit coupling, which can shift them with such heavy atoms.", "The remaining notes are on the crystal's structure and ground state.", "Without spin–orbit coupling, the gap in r²SCAN+rVV10 of a halide of Tl or Pb is typically about 10% too narrow."], "caution": "Some of these results are doubtful; see the notes after them.", "structure": {"cell": {"a": 9.87}, "sites": [["Tl", "8c", 0.25, 0.25, 0.25], ["Sn", "4a", 0, 0, 0], ["Cl", "24e", 0.247, 0, 0]], "relaxed_in": "r²SCAN+rVV10", "starting_structure": "a measured one from the Crystallography Open Database"}, "values": {"has_imaginary_modes": null, "highest_frequency_cm-1": 338, "optical_frequencies_at_gamma_cm-1": [17, 17, 17, 28, 28, 28, 35, 35, 35, 114, 114, 114, 160, 160, 160, 162, 162, 162, 244, 244, 315, 315, 315, 321], "highest_longitudinal_frequency_at_gamma_cm-1": 332, "frequencies_at_zone_boundary_cm-1": {"X": [21, 24, 24, 25, 31, 31, 50, 58, 58, 79, 82, 82, 114, 114, 117, 152, 152, 157, 157, 171, 177, 244, 280, 311, 314, 314, 318], "L": [24, 24, 28, 28, 32, 44, 44, 45, 58, 58, 59, 80, 102, 122, 122, 152, 152, 158, 158, 169, 182, 258, 258, 305, 305, 313, 338]}, "dispersion_cm-1": {"(ζ, 0, 0)": {"ζ = 0": [0, 0, 0, 17, 17, 17, 28, 28, 28, 35, 35, 64, 114, 114, 114, 160, 160, 162, 162, 162, 183, 244, 244, 315, 315, 321, 332], "ζ = 1/2": [19, 21, 21, 27, 30, 30, 37, 46, 46, 57, 57, 70, 115, 115, 116, 158, 158, 159, 159, 170, 177, 244, 261, 314, 314, 314, 328], "ζ = 1": [21, 24, 24, 25, 31, 31, 50, 58, 58, 79, 82, 82, 114, 114, 117, 152, 152, 157, 157, 171, 177, 244, 280, 311, 314, 314, 318]}, "(ζ, ζ, 0)": {"ζ = 0": [0, 0, 0, 17, 17, 17, 28, 28, 28, 35, 35, 64, 114, 114, 114, 160, 160, 162, 162, 162, 183, 244, 244, 315, 315, 321, 332], "ζ = 1/2": [23, 24, 26, 29, 33, 43, 44, 55, 56, 59, 60, 73, 109, 117, 121, 152, 156, 158, 159, 170, 178, 256, 258, 305, 313, 315, 332], "ζ = 1": [21, 24, 24, 25, 31, 31, 50, 58, 58, 79, 82, 82, 114, 114, 117, 152, 152, 157, 157, 171, 177, 244, 280, 311, 314, 314, 318]}, "(ζ, ζ, ζ)": {"ζ = 0": [0, 0, 0, 17, 17, 17, 28, 28, 28, 35, 35, 64, 114, 114, 114, 160, 160, 162, 162, 162, 183, 244, 244, 315, 315, 321, 332], "ζ = 1/4": [17, 17, 28, 28, 30, 36, 38, 38, 41, 43, 43, 70, 109, 118, 118, 156, 156, 160, 160, 166, 182, 251, 251, 310, 310, 316, 336], "ζ = 1/2": [24, 24, 28, 28, 32, 44, 44, 45, 58, 58, 59, 80, 102, 122, 122, 152, 152, 158, 158, 169, 182, 258, 258, 305, 305, 313, 338]}}, "density_of_states": {"bin_width_cm-1": 20, "percent_of_modes": [1, 21, 13, 9, 0, 9, 2, 14, 7, 1, 0, 0, 5, 2, 0, 11, 4]}, "mean_frequency_cm-1": 134, "mean_frequency_by_element_cm-1": {"Tl": 31, "Sn": 159, "Cl": 164}, "debye_temperature_of_the_mean_frequency_K": 257, "widest_gap_cm-1": 61, "branch_groups": [{"branches": 12, "range_cm-1": [0, 82], "kinetic_energy_percent": {"Tl": 50, "Cl": 39, "Sn": 11}}, {"branches": 3, "range_cm-1": [102, 122], "kinetic_energy_percent": {"Cl": 100}}, {"branches": 6, "range_cm-1": [152, 183], "kinetic_energy_percent": {"Cl": 85, "Sn": 15}}, {"branches": 2, "range_cm-1": [244, 280], "kinetic_energy_percent": {"Cl": 99}}, {"branches": 4, "range_cm-1": [305, 338], "kinetic_energy_percent": {"Cl": 80, "Sn": 20}}], "zero_point_energy_meV_per_atom": 24.9, "vibrational_free_energy_meV_per_atom": {"50 K": 22, "100 K": 14, "200 K": -16, "298 K": -58, "600 K": -228, "1000 K": -513}, "vibrational_entropy_J_per_K_mol_atoms": {"50 K": 11.2, "100 K": 21.6, "200 K": 35.7, "298 K": 44.9, "600 K": 61.9, "1000 K": 74.5}, "isochoric_heat_capacity_J_per_K_mol_atoms": {"50 K": 12.1, "100 K": 18.0, "200 K": 22.4, "298 K": 23.7, "600 K": 24.6, "1000 K": 24.8}, "isochoric_specific_heat_at_298_K_J_per_g_K": 0.288, "mean_on_site_force_constant_N_per_m": {"Tl": 14, "Sn": 257, "Cl": 74}, "rms_displacement_along_one_axis_at_298_K_Å": null, "rms_displacement_along_one_axis_at_0_K_Å": null}, "ground_state": {"method": "r²SCAN+rVV10", "program": "dft", "energy_above_hull_meV_per_atom": 0, "magnetic_order": "none"}, "notes_on_the_results": {"notes": ["The zone's boundary is listed only where a wave doubles the cell. The softest mode there has 100% of its kinetic energy on Cl, and moves the atoms mostly across the wavevector. Cl moves furthest.", "A mode at Γ or on the zone's boundary is too soft, beside the calculation's noise, to be sure of its frequency or that it's real, so the displacements are unsettled and may be far off, and the sums at 50 to 200 K are less sure than the rest."]}, "run_times": {"this_property": ["r²SCAN+rVV10 single point, 5 runs (9 atoms, 4×4×4 k-mesh): 9 to 19 s each on 4 vCPUs (AMD EPYC), summing to 82 s.", "r²SCAN+rVV10 single point, 30 runs: from 10 s (18 atoms, 32 k-points) to 30 s (36 atoms, 16 k-points) on 16 vCPUs, summing to 10 min.", "r²SCAN DFPT permittivity and Born charges with their ground state (9 atoms, 4×4×4 k-mesh, further k-points of its own for the field's response): 22 s on 4 vCPUs (AMD EPYC).", "phonopy, phonon spectrum and thermal properties from given force constants (9 atoms): 2 s on 4 vCPUs (AMD EPYC).", "phonopy, phonon density of states from given force constants (9 atoms): 2 s on 4 vCPUs (AMD EPYC).", "phonopy, phonon dispersion from given force constants (9 atoms): 2 s on 4 vCPUs (AMD EPYC).", "Together these used 2.8 vCPU-hours."]}}